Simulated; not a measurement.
{"formula": "Rb4HgBi2", "space_group": "R-3m", "property": "orbital make-up of the electronic states", "method": {"name": "r²SCAN+rVV10, with Löwdin's projections of the states", "program": "our DFT code", "known_error": "In our tests on 61 crystals, our DFT code and VASP agreed within 0.05 eV on a centre and 1 point on a share nine times in ten, but another choice of orbitals often changes a share by 10 to 60% of itself, and typically moves a centre by 0.1 eV, or by 0.3 for an early metal's d and 0.7 for a metal's p."}, "notes": ["Our DFT code projects the states on free atoms' orbitals, made orthogonal by Löwdin's method, and our own script averages over energy, so counts and shares are approximate.", "A shell's centre is the mean energy of the middle 80% of its filled states, over all its element's atoms, and its marks are the means around their 10% and 90% points. Its count includes its share of the bonds, so a formally empty shell has one too.", "Energies are from the valence-band top, and states are counted down to −17 eV. A shell may have gaps between its marks, so its centre is a mean and needn't be a level. Weight in a distant band can pull a mark far out, and the centre too.", "The shares of the highest filled and the lowest empty state are means over any states that are degenerate with them. Those within 0.3 eV can differ, since a flatter band nearby can outweigh that state.", "These states are calculated without spin–orbit coupling, which would split Bi 6p, Hg 5d and Rb 4p, and could mix or swap the make-up of the band edges.", "The remaining notes are on the crystal's structure and ground state.", "The ground state's two gaps alone don't show whether spin–orbit coupling has inverted the bands.", "Without spin–orbit coupling, the gap in r²SCAN+rVV10 of a compound of Pb, Bi or Po can be far wider than the real one, as it is in PbTe and Bi₂Te₃.", "With spin–orbit coupling a gap in r²SCAN+rVV10 is usually too narrow, unless the bands are inverted, so it needn't be nearer the real one than the gap without."], "caution": "Some of these results are doubtful; see the notes after them.", "structure": {"cell": {"a": 6.275, "c": 30.921}, "sites": [["Rb", "6c", 0, 0, 0.2076], ["Rb", "6c", 0, 0, 0.3792], ["Hg", "3a", 0, 0, 0], ["Bi", "6c", 0, 0, 0.0886]], "relaxed_in": "r²SCAN+rVV10", "starting_structure": "a calculated one from the Open Quantum Materials Database"}, "values": {"filled_shells": {"Rb 4p": {"electrons_per_atom": 6.0, "centre_eV": -12.08, "lower_mark_eV": -12.2, "upper_mark_eV": -11.9}, "Hg 5d": {"electrons_per_atom": 9.9, "centre_eV": -7.04, "lower_mark_eV": -7.2, "upper_mark_eV": -6.9}, "Bi 6s": {"electrons_per_atom": 1.8, "centre_eV": -9.73, "lower_mark_eV": -10.3, "upper_mark_eV": -7.5}, "Bi 6p": {"electrons_per_atom": 4.5, "centre_eV": -0.67, "lower_mark_eV": -2.5, "upper_mark_eV": -0.1}}, "shares_within_0.3_eV_of_the_valence_band_top_percent": {"Bi 6p": 91, "Hg 5d": 1, "the rest": 8}, "shares_within_0.3_eV_of_the_conduction_band_bottom_percent": {"Bi 6p": 18, "Bi 6s": 15, "Hg 5d": 2, "the rest": 65}, "shares_of_the_highest_filled_state_percent": {"Bi 6p": 95, "Hg 5d": 1, "the rest": 4}, "shares_of_the_lowest_empty_state_percent": {"Bi 6s": 17, "Bi 6p": 12, "Hg 5d": 2, "the rest": 70}}, "ground_state": {"method": "r²SCAN+rVV10", "program": "our DFT code", "energy_above_hull_meV_per_atom": 0, "magnetic_order": "none"}, "notes_on_the_results": {"notes": ["The highest energy at which Rb 4p holds most of the states is −11.88 eV, and the next band begins 1.65 eV above that.", "The rest of the states lies in shells that aren't named, such as most elements' outer s, or in no orbital, as between the atoms. At the conduction-band bottom it is so large that the named shells are a poor description. Most metals' empty p shells aren't projected on, so their neighbours' counts and shares take in part of that weight."]}, "run_times": {"this_property": ["Our DFT code, r²SCAN+rVV10 single point with density of states (7 atoms, 6×6×6 k-mesh, 11×11×11 k-mesh for the density of states): 14 s on 16 vCPUs (AMD EPYC)."]}}